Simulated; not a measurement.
{"formula": "Hg3AsS4Br", "space_group": "P6_3mc", "property": "relaxed structure and ground state", "method": {"name": "BEEF-vdW", "program": "VASP 6.6.1", "in_general": "The crystal is relaxed with density functional theory in VASP, a plane-wave PAW code, using BEEF-vdW, a nonlocal van der Waals functional that was trained on molecules, solids and surfaces, with spin. DFT starts from a learned potential's guess (PET-MAD or PET-OMat) where that lies near the starting structure, and from the starting structure too where the guess goes far. A few collinear magnetic orders are tried wherever a moment survives, and the relaxation keeps the starting symmetry unless such an order lowers it. All this is at 0 K, for perfectly ordered crystals, without zero-point energy, spin–orbit coupling or a Hubbard U. VASP gives the energies, forces and stresses, and our own optimiser moves the atoms and the cell, with the stress corrected for the finite cutoff."}, "structure": {"cell": {"a": 7.65, "c": 10.135}, "sites": [["Hg", "6c", 0.4969, 0.5031, 0], ["As", "2a", 0, 0, 0.008], ["S", "2b", "1/3", "2/3", 0.1256], ["S", "6c", 0.1483, 0.8517, 0.3885], ["Br", "2b", "1/3", "2/3", 0.7088]], "relaxed_in": "BEEF-vdW", "starting_structure": "a measured one from the Crystallography Open Database", "before_relaxation": {"space_group": "P6_3mc", "cell": {"a": 7.43, "c": 9.364}, "sites": [["Hg", "6c", 0.4954, 0.5046, 0], ["As", "2a", 0, 0, 0.018], ["S", "2b", "1/3", "2/3", 0.137], ["S", "6c", 0.1488, 0.8512, 0.3852], ["Br", "2b", "1/3", "2/3", 0.7216]]}}, "values": {"volume_Å3_per_atom": 28.53, "density_g_per_cm3": 5.72, "formation_energy_eV_per_atom": -0.135, "band_gap_eV": 1.51, "least_direct_gap_eV": 1.63, "magnetic_order": "none"}, "measured": ["Measured at an unlisted temperature: a = 7.430 Å and c = 9.364 Å (Inorganic Chemistry, 2000; COD 4321634). The relaxed volume is 14.7% larger. In the measured cell, the relaxed fractional coordinates put every atom within 0.10 Å of its measured place."], "notes_on_the_results": {"notes": ["Relaxed Hg₃AsS₄Br: space group P6_3mc, 18 atoms in the primitive cell, 28.53 Å³ per atom, 5.72 g/cm³", "Neighbours: Hg has 3 S (1 at 2.51 and 2 at 2.61 Å) and 2 Br at 3.09 and 3.66 Å. As has 3 S at 2.31 Å [AsS₃ trigonal pyramid]. S1 has 3 Hg at 2.51 Å. S2 has 1 As at 2.31 Å and 2 Hg at 2.61 Å. Br has 6 Hg (3 at 3.09 and 3 at 3.66 Å). The shortest Hg–Hg distance is 3.75 Å and Hg–As 3.83 Å.", "The strongest bonds, judged by their lengths, form layers, and the shortest contact between those is S–S at 3.62 Å.", "Formation energy: −0.135 eV per atom, from fcc Hg (space group Fm-3m, not its usual form; BEEF-vdW hardly binds mercury, so this is a much expanded insulator, and not the metal), grey As (space group R-3m), orthorhombic S₈ (space group Fddd) and solid Br₂ (space group Cmce).", "Magnetism: no moments survive from a start with parallel spins.", "Band gap (BEEF-vdW): 1.51 eV, indirect, from M to Γ. The least direct gap is 1.63 eV, at Γ."]}, "run_times": {"this_calculation": ["The learned potential PET-MAD, first guess at the structure, which DFT may not use (18 atoms): 10 s on 4 vCPUs (AMD EPYC).", "VASP, BEEF-vdW single point (18 atoms, 18 k-points, spin-polarised, light settings): 2.0 min on 32 vCPUs (Intel Xeon).", "The learned potential PET-OMat, finite-difference Hessian to precondition DFT's relaxation, 2 runs (18 atoms): 11 to 12 s each on 4 vCPUs (AMD EPYC).", "VASP, BEEF-vdW relaxation, 2 runs (18 atoms): 5.4 min (18 k-points, 5 steps) and 7.7 min (48 k-points, 3 steps) on 32 vCPUs (AMD EPYC).", "VASP, BEEF-vdW single point with band energies (18 atoms, 3×3×3 k-mesh, bands at 30 k-points): 4.1 min on 32 vCPUs (AMD EPYC).", "Together these used 10 vCPU-hours."]}}